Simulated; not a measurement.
{"formula": "SrLa2YFe", "space_group": "P4/mmm", "property": "orbital make-up of the electronic states", "method": {"name": "r²SCAN, with Löwdin's projections of the states", "program": "our DFT code", "known_error": "In our tests on 61 crystals, our DFT code and VASP agreed within 0.05 eV on a centre and 1 point on a share nine times in ten, but another choice of orbitals often changes a share by 10 to 60% of itself, and typically moves a centre by 0.1 eV, or by 0.3 for an early metal's d and 0.7 for a metal's p."}, "notes": ["Our DFT code projects the states on free atoms' orbitals, made orthogonal by Löwdin's method, and our own script averages over energy, so counts and shares are approximate.", "A shell's centre is the mean energy of the middle 80% of its filled states, over all its element's atoms, and its marks are the means around their 10% and 90% points. Its count includes its share of the bonds, so a formally empty shell has one too.", "Energies are from the Fermi level, and states are counted down to −12 eV, or −17 for La 5d and Y 4d. A shell may have gaps between its marks, so its centre is a mean and needn't be a level. Weight in a distant band can pull a mark far out, and the centre too.", "Densities of states are of both spins, and are converged to about 5%, except beside narrow peaks and in dips. Those at the Fermi level are averaged over about 0.1 eV, so beside a steep edge they take in its tail.", "The rest of the states lies in shells that aren't named, such as most elements' outer s, or in no orbital, as between the atoms. Most metals' empty p shells aren't projected on, so their neighbours' counts and shares take in part of that weight.", "The empty d shell of Sr is projected on for the shares, and not for the counts.", "The d shells of Sr, La and Y are wide enough to take in part of the neighbours' states, so their weight in the filled states and at the Fermi level can be too high.", "The f shell of La is empty in the free atom, so its count is mixed in from other states, and its weight in the filled states and at the Fermi level depends much on the projection.", "The remaining notes are on the crystal's structure and ground state.", "r²SCAN puts the magnetic metals Cr, Fe and Co too low in energy beside many of their compounds, so one that has been made can seem unstable, most of all where that element is among its competing phases.", "r²SCAN can give a metal moments that are too large, or that the real one lacks, and can choose the wrong order."], "structure": {"cell": {"a": 5.567, "c": 5.718}, "sites": [["Sr", "1a", 0, 0, 0], ["La", "2e", 0, 0.5, 0.5], ["Y", "1c", 0.5, 0.5, 0], ["Fe", "1d", 0.5, 0.5, 0.5]], "relaxed_in": "r²SCAN", "starting_structure": "a calculated one from the Alexandria database"}, "values": {"filled_shells": {"La 5d": {"electrons_per_atom": 2.5, "centre_eV": -1.25, "lower_mark_eV": -2.5, "upper_mark_eV": -0.3}, "La 4f": {"electrons_per_atom": 0.1, "centre_eV": -0.92, "lower_mark_eV": -2.2, "upper_mark_eV": -0.2}, "Y 4d": {"electrons_per_atom": 1.9, "centre_eV": -1.09, "lower_mark_eV": -2.2, "upper_mark_eV": -0.3}, "Fe 3d": {"electrons_per_atom": 6.9, "centre_eV": -1.69, "lower_mark_eV": -2.4, "upper_mark_eV": -0.6}}, "states_at_the_fermi_level_per_eV_per_atom": 0.75, "mean_states_per_eV_per_atom_in_ranges_from_the_fermi_level": {"−1.5 to 0 eV": 1.33, "−0.3 to 0 eV": 0.84, "0 to 0.3 eV": 1.04, "0 to 1.5 eV": 1.39}, "shares_at_the_fermi_level_percent": {"La 5d": 37, "Y 4d": 21, "Sr 4d": 16, "Fe 3d": 7, "La 4f": 4, "the rest": 14}, "states_at_the_fermi_level_per_eV_per_atom_of_its_element": {"Sr 4d": 0.59, "La 5d": 0.7, "La 4f": 0.076, "Y 4d": 0.8, "Fe 3d": 0.28}}, "ground_state": {"method": "r²SCAN", "program": "our DFT code", "energy_above_hull_meV_per_atom": 188, "magnetic_order": "antiferromagnetic"}, "notes_on_the_results": {"notes": ["Within 1.5 eV of the Fermi level the density of states, per eV and atom and averaged over about 0.1 eV, is highest (1.90) at −1.20 eV. It stays above half of that from −1.98 to −0.18 eV, which reaches beyond those 1.5 eV. Within 1.5 eV of the Fermi level it is lowest (0.66) at −0.05 eV."]}, "run_times": {"this_property": ["Our DFT code, r²SCAN single point with density of states, 2 runs (10 atoms, 150 k-points, 972-point k-mesh for the density of states, spin-polarised): 53 to 59 s each on 16 vCPUs (Intel Xeon).", "Of these, the runs added for the analysis of the shells (methods run: r²SCAN) used 16 vCPU-minutes.", "Of these, the runs added for the analysis of the Fermi level (methods run: r²SCAN) used 14 vCPU-minutes.", "A calculation may also rest on runs that weren't added for it."]}}